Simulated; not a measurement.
{"formula": "Rb2LiRh3F12", "space_group": "R-3m", "property": "refractive index and optical absorption", "method": {"name": "r²SCAN by independent particles, moved to HSE06's gap, without excitons, local fields, phonons or spin–orbit coupling", "program": "dft"}, "notes": ["If this gap lies between the filled and the empty d levels of Rh, excitations within that shell can absorb light far below it.", "The onsets share the error of HSE06's gap. In our tests on 13 compounds of Ru, Rh or Os without moments, to which it gave under 2.3 eV, HSE06's gap was always wider than the measured one, by 0.35 eV on average.", "Coordinates of k are in the reciprocal axes of the conventional cell.", "The remaining notes are on the crystal's structure and ground state.", "In our tests on compounds of Rh, Ir, Pd, Pt or Au with oxygen or a halogen, the gap in r²SCAN was typically 30 to 50% narrower than HSE06's, which may itself be too wide."], "caution": "Some of these results are doubtful; see the notes after them.", "structure": {"cell": {"a": 7.197, "c": 18.016}, "sites": [["Rb", "6c", 0, 0, 0.3606], ["Li", "3a", 0, 0, 0], ["Rh", "9d", 0.5, 0, 0.5], ["F", "18h", 0.1352, 0.8648, 0.9398], ["F", "18h", 0.1377, 0.8623, 0.1937]], "relaxed_in": "r²SCAN", "starting_structure": "a calculated one from the Alexandria database"}, "values": {"refractive_index_at_long_wavelengths": 1.67, "electronic_permittivity": 2.8, "refractive_index_at_589_nm": 1.72, "refractive_index_at_589_nm_by_polarisation": {"across c": 1.74, "along c": 1.67}, "birefringence_at_long_wavelengths": 0.039, "birefringence_at_589_nm": 0.068, "abbe_number": 20, "onset_of_direct_absorption_at_1_per_μm_eV": 3.65, "onset_above_band_gap_eV": 0.07, "onset_of_direct_absorption_at_10_per_μm_eV": 3.85, "direct_absorption_at_589_nm_per_μm": 0, "efficiency_of_an_ideal_solar_cell_0.5_μm_thick_by_direct_absorption_percent": 0.7}, "ground_state": {"method": "r²SCAN", "program": "dft", "energy_above_hull_meV_per_atom": 17, "magnetic_order": "none"}, "notes_on_the_results": {"notes": ["The shift to HSE06's gap, of 1.85 eV, is probably set by d or f levels. It would then be false for the other transitions, and this spectrum far from the real one.", "Every transition is moved up by 1.85 eV, which makes the least direct gap 3.58 eV, as in HSE06. That is also its band gap.", "The transition across r²SCAN's least direct gap, at the zone-boundary point k = (0, 0, 1.5), is forbidden or nearly so: its Kane energy 2|p|²/m is under 0.01 eV. No transition at that point up to 3.0 eV higher has a mean Kane energy of 1 eV.", "The polarisations' onsets lie close together: their spread, from where one reaches 1 per μm to where all do, is 0.07 eV.", "Up to 11 eV, the mean ε₂, smoothed by 0.1 eV, has peaks of 2.6 at 4.4 eV, 3.3 at 8.0 eV and 2.6 at 9.4 eV.", "The shift exceeds the gap that it corrects, so the strength of the absorption near the edge is uncertain.", "Spin–orbit coupling, which is left out, narrows the least direct gap by 0.16 eV, and may move the onsets by as much."], "on_the_method": {"known_error": "In our test on pyrite, in which so large a shift was set by d levels, this method put the edge of absorption over 1 eV too high."}}, "run_times": {"this_property": ["HSE06 single point with band energies (18 atoms, 50 k-points, bands at 2 k-points): 43 s on 16 vCPUs (Intel Xeon).", "r²SCAN single point with independent-particle optics (18 atoms, 4×4×4 k-mesh, 150 bands, k·p interpolation between the k-points): 68 s on 4 vCPUs (Intel Xeon).", "r²SCAN single point with independent-particle optics (18 atoms, 4×4×4 k-mesh, 1 k-point for the optics, 42 empty bands): 23 s on 4 vCPUs (Intel Xeon).", "Together these used 18 vCPU-minutes."]}}